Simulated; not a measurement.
{"film": "amorphous In–Ga–Zn oxide (In:Ga:Zn = 5:1:6)", "defect": "an oxygen vacancy", "series": "Oxygen vacancies in amorphous In–Ga–Zn oxide (In:Ga:Zn = 5:1:6), from site to site", "method": "Plane-wave PAW DFT in our DFT code, at the one k-point (¼, ¼, ¼) and at the film's own fixed lattice. r²SCAN found the structures, with the middle of a smooth cutoff at 330 eV in the searches and then at 540 eV. HSE06, DD-PBE0 and HISS are single points at those structures, at 510 eV. DD-PBE0 has 1/ε∞ = 0.256 of exact exchange, by the film's calculated ε∞, and HISS is a double range-separated hybrid. An even number of electrons was relaxed without spin, and then tested for a lower magnetic state in r²SCAN, but in the hybrids only at saddles with a narrow gap. \"HSE06, relaxed\" is no single point, but has each structure converged again in HSE06. At each charge DFT relaxed starting structures about the site, and for a full shell that stayed there a learned potential proposed more. The lowest form at the site was taken, which needn't be the lowest in the cell. Where hops were searched, it then settled, step by step, into any lower minimum that it reaches with its electrons kept, either over less than 0.2 eV or, if that minimum is no hop away, by a way no higher than its lowest hop. Values are for the settled form unless they say otherwise. A vacancy lies at that O site of the perfect film which is left over when all O are matched to those by the least movement, so it can move while trapped electrons stay on some of the same metals. An ionised one often settles at another site, and its main level then includes that move. Annealing, which wasn't done, would let an ionised one find lower sites and the glass close up further about it, and so raise its levels. A formation energy has the Fermi level at the conduction edge, counts O from ½O₂ and H from ½H₂ at rest, and has Kumagai and Oba's correction for a charge's images. A level (q/q′) is the Fermi level at which those charges tie. Levels are counted from the same method's conduction edge in the perfect cell, with its atoms at rest, so a negative one is in the gap and a positive one in the band. That edge is at Γ, from a 2×2×2 mesh. Electrons that spread over more than a quarter of the atoms are the band's, and give no value. Atoms' shares and charges, lengths and harmonic wavenumbers are r²SCAN's. A free energy adds the ideal gas and three modes for each atom that comes or goes, and no other change in the film's vibrations or edges. To see whether the glass itself had relaxed, each full shell's form was undone, with any missing O put back in the best of up to 25 holes. A form one hop away wasn't, and may include such a gain. It's the end of one of the lowest few hops, and others may end lower. In, Ga and Zn count as bonded to O within 2.65, 2.35 and 2.5 Å, and to H within 2.45, 2.2 and 2.25. A bond to O is broken or made if it passes that by 0.15 Å on both sides. Coordinates are in Å from the O, the vacant site, the H or the middle of two H.", "film's_making": "The film is modelled by 7 cubic, periodic and stoichiometric cells of 162 atoms, with no surface and no hydrogen of their own. A learned potential cooled each from a melt, at 10 K/ps from 1,900 to 700 K, at no pressure. 1 more of this film's cells was dropped for beginning to crystallise. r²SCAN relaxed the cells to zero pressure, though a cube keeps a shear stress of about 1 GPa, and aged them: it put a vacancy (neutral, and +2) or a proton at each O, or a hydride beside each metal atom, relaxed, undid that and relaxed again, and kept any form that was over 0.04 eV lower with no O–O or metal–metal bond. A wider search can still find lower ones. A sputtered or ALD film isn't made so, and its structure may differ.", "known_errors": "At 34 sites r²SCAN's search was repeated with twice the effort and another seed. Of their 60 forms, 49 kept their energy within 0.05 eV. Seven came out lower, by up to 0.4 eV (about 30% of r²SCAN's gap), and four higher, by up to 0.75. Forms in five compositions were relaxed again in cells eight times as large, in r²SCAN at the lower cutoff and with no new search. Some bare vacancies then gave their electrons to the band, and fell by 0.4 to 1.5 eV (30% of r²SCAN's gap or more), so the small cell can hold forms that a film wouldn't. They were all three neutral ones whose filled level lay within 0.3 eV of the conduction edge, three of 13 from there to 0.7, and seven of nine at +1 within 0.6, but none of 13 deeper forms. With electrons kept at the defect, 39 levels moved by 0.05 eV (root mean square; 4% of that gap), and 81 formation energies by 0.06, but 20 others, in which more than five atoms move over 0.5 Å, by 0.18 (15%). At the same structures, 16 r²SCAN levels differed in VASP by 0.04 eV, and 40 formation energies by 0.07 (root mean squares; 3 and 5% of the gap). From each method's conduction edge, 29 levels lay on average 0.57 eV higher in r²SCAN than in the RPA with G₀W₀'s edge, and 0.40 higher in HSE06 (19 and 14% of G₀W₀'s gap). DD-PBE0's and HISS's differed from the RPA's by 2 and 5% of it (root mean squares), though their gaps are 17% wider. Where the ionised vacancy barely stays at its site, how far it settles depends on the search. ", "lab_check": "We found no measured thermodynamic level or formation energy of this defect in an amorphous film, so those and their trends with composition are unchecked. In crystalline ZnO, each method makes the vacancy deep, with no stable +1 charge, as is observed. Its filled level's depth there was 32% (1.0 eV) less than its absorption peak's energy in HSE06, which misses our bar of 0.8 eV, and 9 to 11% less in DD-PBE0 and HISS. With no bar set, 53 neutral vacancies' filled levels in amorphous InGaZnO₄ were compared with the mean optical depths of states in two sorts of transistor, which were put down to vacancies only by comparison with DFT. On average HSE06's were 17 and 31% too shallow, DD-PBE0's 36 and 13% too deep, and HISS's within 15%. HSE06's gap of amorphous InGaZnO₄ is 21% under measured ones, and DD-PBE0's and HISS's are 8 to 9% over.", "cell": {"atoms": "In30 Ga6 Zn36 O90", "side_Å": 12.66, "film's_density_g/cm³": 6.14}, "site": "cell 1, site 138 (InGaZn), an O that was chosen at random, apart from its cell's others", "that_O_in_the_perfect_film": {"its_metals_(and_how_many_O_each_has)": "Ga at 1.81 Å (4 O), Zn at 1.95 Å (4 O), In at 2.19 Å (5 O)", "Bader_charge_e": -1.31, "electron's_potential_energy_over_the_mean_at_O_eV": 0.17, "atoms_within_3.5_Å_xyz": "O 0.00 0.00 0.00; Ga 0.22 0.76 -1.63; Zn -1.74 -0.86 0.10; In 1.71 0.38 1.31; O 2.04 1.03 -1.87; O -1.18 0.14 -2.74; O 0.45 0.46 2.93; O -0.18 2.62 -1.57; O 2.88 -1.07 0.38; O -1.61 -2.50 -1.03; O 1.59 2.47 1.26; Zn -0.97 -0.79 2.96; O -2.28 -1.58 1.86; O -3.30 0.13 -0.56"}, "cell's_gap_eV": {"r²SCAN": 1.02, "HSE06": 2.11, "DD-PBE0": 2.85, "HISS": 3.02, "HSE06, relaxed": 2.17}, "calculated_static_permittivity_in_the_correction": 13.6, "charges": [{"charge": "+2", "starting_structures": "27, of which 4 went to another place or bonding", "has_settled_at_another_O_site": {"its_metals_(and_how_many_O_each_has)": "In at 2.06 Å (6 O), In at 2.13 Å (5 O), In at 2.25 Å (6 O), In at 2.29 Å (5 O)", "Bader_charge_e": -1.3, "electron's_potential_energy_over_the_mean_at_O_eV": 0.1}, "from_the_chosen_site_Å": 5.25, "film's_change": {"furthest_move": "O by 2.88 Å", "move_over_0.5_Å": "9 O and 2 Zn", "bonds_broken": "5 In–O and 4 Zn–O", "bonds_made": "3 In–O, 1 Ga–O and 4 Zn–O"}, "atoms_within_3.5_Å_xyz": "In 1.30 -1.11 -0.31; O -0.93 -1.37 0.63; O -0.02 -0.58 -1.90; In -1.94 -0.16 -0.82; O 1.90 1.09 -0.53; In -0.61 0.00 2.17; O -1.93 1.10 0.96; In 0.46 1.51 -1.98; O -1.60 1.79 -1.55; O 1.04 1.07 2.72; O 2.41 -1.35 1.43; Zn -1.47 2.87 0.33", "formation_energy_eV": {"r²SCAN": 1.88, "HSE06": 1.92, "DD-PBE0": 2.59, "HISS": 2.95, "HSE06, relaxed": 2.02}, "of_which_the_images'_correction_in_r²SCAN_eV": 0.38, "formation_energy_at_the_chosen_site,_before_it_settles_eV": {"r²SCAN": 2.64, "HSE06": 2.76, "DD-PBE0": 3.43, "HISS": 3.87, "HSE06, relaxed": 2.86}}, {"charge": "+1", "starting_structures": "2, of which 1 gave electrons to the conduction band", "trapped_electrons": {"of_the_highest_filled_level": "Ga with 3 O has 32% (and gains 0.51 e), Zn with 3 O has 8% (and gains 0.10 e)", "closest_of_those_metals": "Ga–Zn at 3.18 Å, against 3.08 in the perfect film"}, "film's_change": {"furthest_move": "O by 0.56 Å", "move_over_0.5_Å": "1 O"}, "trapped_electrons'_Kohn–Sham_level_eV": {"r²SCAN": -0.35, "HSE06": -0.87, "DD-PBE0": -1.57, "HISS": -1.45, "HSE06, relaxed": -0.86}, "formation_energy_eV": {"r²SCAN": 3.85, "HSE06": 3.86, "DD-PBE0": 4.21, "HISS": 4.59, "HSE06, relaxed": 3.92}, "of_which_the_images'_correction_in_r²SCAN_eV": 0.07}, {"charge": "0", "starting_structures": "28, of which 4 gave electrons to the conduction band", "trapped_electrons": {"of_the_highest_filled_level": "Ga with 3 O has 25% (and gains 0.81 e), Zn with 3 O has 16% (and gains 0.32 e)", "closest_of_those_metals": "Ga–Zn at 2.54 Å, against 3.08 in the perfect film"}, "film's_change": {"furthest_move": "O by 0.53 Å", "move_over_0.5_Å": "1 O"}, "atoms_within_3.5_Å_xyz": "Ga 0.04 0.70 -1.35; Zn -1.57 -0.69 0.03; In 1.91 0.37 1.41; O 2.40 -1.20 0.22; O 0.35 0.52 2.72; O 1.92 1.09 -1.74; O -1.55 -2.39 -1.03; O -0.24 2.64 -1.49; O -1.25 0.19 -2.78; O -2.20 -1.51 1.75; Zn -0.94 -0.82 2.97; O 1.70 2.44 1.28; O -3.26 0.18 -0.57", "trapped_electrons'_Kohn–Sham_level_eV": {"r²SCAN": -0.49, "HSE06": -1.08, "DD-PBE0": -1.78, "HISS": -1.62, "HSE06, relaxed": -1.14}, "formation_energy_eV": {"r²SCAN": 3.78, "HSE06": 3.57, "DD-PBE0": 3.6, "HISS": 3.99, "HSE06, relaxed": 3.59}}], "level_(+2/0)_from_the_conduction_edge_eV": {"r²SCAN": 0.95, "HSE06": 0.83, "DD-PBE0": 0.5, "HISS": 0.52, "HSE06, relaxed": 0.78}, "stable_charge_at_the_conduction_edge,_before_any_hop": {"r²SCAN": "+2", "HSE06": "+2", "DD-PBE0": "+2", "HISS": "+2", "HSE06, relaxed": "+2"}, "those_methods_agree_on_it": true, "levels_with_every_charge_at_the_chosen_site_eV": {"(+2/0)": {"r²SCAN": 0.57, "HSE06": 0.41, "DD-PBE0": 0.09, "HISS": 0.06, "HSE06, relaxed": 0.36}, "(+2/+1)": {"r²SCAN": 1.21, "HSE06": 1.1, "DD-PBE0": 0.78, "HISS": 0.72, "HSE06, relaxed": 1.05}, "(+1/0)": {"r²SCAN": -0.07, "HSE06": -0.28, "DD-PBE0": -0.61, "HISS": -0.6, "HSE06, relaxed": -0.33}}, "correlation_energy_U_there,_the_second_electron's_level_less_the_first's_eV": {"r²SCAN": -1.28, "HSE06": -1.38, "DD-PBE0": -1.39, "HISS": -1.32, "HSE06, relaxed": -1.38}, "notes": ["At charge +2, the film doesn't go back once the defect is undone, but in r²SCAN stays 0.05 eV over where it began.", "At charge +1, in r²SCAN, the highest filled level lies over the conduction edge or within 0.6 eV of it, so in a larger cell the band may take its electrons."], "note_on_the_runs": "A run of rough relaxations has up to four, with the time of all and the steps of the longest.", "run_times": ["rough r²SCAN relaxations of a search, in our DFT code, 40 runs (161 to 162 atoms): 39 to 656 s each on 8 vCPUs (AMD EPYC, Intel Xeon).", "relaxations with a learned potential, and not DFT, 2 runs (161 atoms): 6 to 8 s each on one shared H100.", "r²SCAN relaxation and single point, in our DFT code, 5 runs (161 to 162 atoms): 230 to 614 s each on 8 vCPUs (AMD EPYC).", "single points in HSE06, DD-PBE0, HISS, with the search for lower states, in our DFT code, 5 runs (161 to 162 atoms): 35 to 117 s each on one H200.", "HSE06 relaxation and single point, in our DFT code, 5 runs (161 to 162 atoms): 18 to 62 s each on one H200.", "the molecule O₂ in each method, in our DFT code (2 atoms): 66 s on one H200.", "r²SCAN force constants by finite differences, in our DFT code (162 atoms): 257 s on 8 vCPUs (AMD EPYC).", "r²SCAN relaxation and single point, in our DFT code (162 atoms): 11 s on one H100.", "single points in r²SCAN, HSE06, DD-PBE0, HISS, with the search for lower states, in our DFT code (162 atoms): 117 s on one H200.", "single points in HSE06, with the search for lower states, in our DFT code (162 atoms): 35 s on one H200."]}